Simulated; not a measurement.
{"title": "HCl breaking the last Ge–Ge back bond of (*Ge)GeF₃, on Ge(111), with one F on each top Ge atom (after 2 F₂)", "sort": "cleavage of the last back bond", "process": "chemical etching, by neutral molecules or atoms in a vacuum, with no ions, light or solvent", "equation": "(*Ge)GeF₃ + HCl(g) → *GeH + GeClF₃(g)", "notation": "A star marks an atom that is bound to the rest of the solid, a dot a dangling bond, and (g) one molecule or atom in the gas.", "surface": "Ge(111), with one F on each top Ge atom. It was made from the H-ended face, with F in place of each H. The surface had already been through (*Ge)₃GeF + F₂(g) → (*Ge)₂GeF₂ + *GeF. Then came (*Ge)₂GeF₂ + F₂(g) → (*Ge)GeF₃ + *GeF. Each earlier step gave the lowest such product that a search found, whatever its barrier. A freer search of one of those steps ended with another bond broken, and the search for this step didn't start from that form, whatever its energy.", "molecules": ["HCl, hydrogen chloride"], "series": [{"series": "A molecule breaks one of a surface atom's bonds (the proton's relay: none; the surface: Ge(111), with one F on each top Ge atom; the site: 1; the bond: to *Ge (a back bond); the atom's end groups: F₃; the atom's bonds to the solid: 1; the earlier steps: 2 × F₂)", "what_changes": "the etchant", "here": "HCl"}, {"series": "A molecule breaks one of a surface atom's bonds (the etchant: HCl; the proton's relay: none; the atom's end groups: F₃; the atom's bonds to the solid: 1; the earlier steps: 2 × F₂; the kind of bond: one to the solid)", "what_changes": "the surface and its site", "here": "Ge(111), with one F on each top Ge atom; site 1; (*Ge)GeF₃; bond to *Ge (a back bond)"}, {"series": "A molecule breaks one of a surface atom's bonds (the etchant: HCl; the proton's relay: none; the surface: Ge(111), with one F on each top Ge atom; the site: 1; the atom's end groups at first: F; the kind of bond: one to the solid; the earlier steps' gas: F₂)", "what_changes": "the number of earlier steps on that atom", "here": "2, (*Ge)GeF₃, bond to *Ge (a back bond)"}], "method": {"slab": "The slab was cut from the bulk crystal, with 3 bilayers and an H-capped back. The lowest bilayer and its H are held. For this record DFT relaxed all but the 27 held atoms of the slab's 76 (Ge₅₄H₉F₁₃), in a periodic cell of 12.00 by 12.00 Å at 120° (1.25 nm²) that is 27.5 Å high.", "dft": "Plane-wave PAW DFT, with a cutoff of 570 eV (around which the plane waves fade out), a 2×2 mesh of k-points shifted from Γ by 0.5 and 0.5 of a step, Gaussian smearing of 0.01 eV and a dipole correction. Each gas is one molecule in a box, at the same cutoff. Structures were converged on r²SCAN+rVV10's own forces, to 0.03 eV/Å unless a doubt says otherwise, by our optimiser, in which a learned potential only chooses the next point. Each energy is then a single point with a search for lower electronic states, magnetic ones included. The values in HSE06-D3(BJ), rev-vdW-DF2 and RPBE are such single points on r²SCAN+rVV10's structures, and not those methods' own minima or saddles. RPBE has no dispersion term, so can put a state that dispersion binds, as it does a large adsorbed molecule, far too high.", "search": "Paths were searched with the potential PET-MAD (PET-MAD-S 1.6, learned from r²SCAN without spin), with D3(BJ) added. From 1 choice of reacting atoms it relaxed 98 poses with the bonds half made, tried to climb from 5 of them to saddles, and drove the bonds from 10 other starts, and found 7 paths, repeats included. 4 of the lowest paths were then tried in DFT. The record gives one that runs downhill from the gas if there is one, and otherwise the lowest, preferring those without side reactions. Each saddle has a negative curvature in DFT, and was followed down on both sides. A lower path, or another reaction altogether, may exist. Any barrier between the gas and the path's start wasn't searched for in DFT. Beside those counts, a second search from 22 new starts, with another learned potential, offered DFT no further path. The lowest product was also sought by a second search, from new starts.", "zero_point_terms": "They are harmonic, from the vibrations of 11 atoms at and around the reacting bonds, with all the others held.", "warnings": "The optimiser's points go through the program's interface for dynamics, which can warn of a trajectory's energy whenever the search jumps to an unrelated structure. A real change of electronic state at a given structure shows against its single point, and is then listed as a doubt."}, "known_errors": ["Where 17 saddles from the same search were set against experiments, mostly for small molecules on silicon and metals, r²SCAN+rVV10's energy from the gas was off by 0.38 eV on average (70% of their mean size), and too low in 16. Against seven measured activation energies of eliminations from silanes, halodisilanes and germanes in the gas, r²SCAN+rVV10 with zero-point terms was off by 0.18 eV on average (8%), and missed our mark on the changes between like reactions (0.28 eV off, or about 100% of their mean size). On those molecules ωB97M-V (7%) and CCSD(T) (5%) met our marks. The highest step of one atom's removal didn't predict the measured activation energies of eight whole etches of Si and SiO₂, and missed our mark. Three of those, all by halogens or their atoms, had a stage for which no path to a stable product was found, and the other five were off by 0.8 eV on average (about 80%).", "In a random 44 steps with a whole barrier, a harder search from another seed moved that by a mean 0.04 eV (3%), and lowered no highest saddle by over 0.05 eV, but in two it found only a barrier 0.3 or 0.5 eV (5 or 48%) higher. Of eight with a partial or stray path, it lowered one by 1.05 eV (75% of those barriers' mean). Of 11 with no barrier, it gave a saddle in one. ", "Energies are electronic ones, extrapolated to no smearing, with no zero-point, thermal or entropy terms and no spin–orbit coupling. They hold for this slab and coverage, and the slab's size wasn't varied for this case.", "A surface that earlier steps prepared may not be in its lowest form. ", "The earlier steps leave the group in a pit, where its neighbours' new atoms can press on it, and its leaving relieves that strain. "], "doubts": ["In the surface before the step F76 lies 2.4 Å under Ge46, where it may not get directly from the gas.", "Some of these results are doubtful; see the notes after them."], "reacting_bonds": {"mechanism_searched": "The reacting Ge atom gains Cl, and the Ge atom from which it parts gains H.", "site_and_mechanism": "directly", "bonds_to_form": ["Ge46–Cl77", "Ge37–H78"], "bonds_to_break": ["Cl77–H78", "Ge46–Ge37"]}, "outcome": "Two saddles were found on the path.", "values": [{"quantity": "barrier, with further reactions", "definition": "The energy of saddle 1 less that of the adsorbed complex. It's the path's largest rise from a minimum to a later saddle. The path itself starts 0.06 eV above the latter, and no barrier between those two was calculated. It isn't that of the equation as written, since other bonds have changed too (in saddle 1, Ge47–H78 formed).", "eV": {"r²SCAN+rVV10": 2.09, "HSE06-D3(BJ)": 2.27, "rev-vdW-DF2": 1.91, "RPBE": 1.98}, "agreement": "The slab's 3 methods with dispersion span 0.36 eV, or 17% of r²SCAN+rVV10's value.", "zero_point_term_to_add_eV": {"r²SCAN+rVV10": -0.1}}, {"quantity": "saddle's energy from the gas, with further reactions", "definition": "The energy of saddle 1 less that of the reactants apart. It's negative where the saddle lies below the gas's level. It isn't that of the equation as written, since other bonds have changed too (in saddle 1, Ge47–H78 formed).", "eV": {"r²SCAN+rVV10": 1.78, "HSE06-D3(BJ)": 2.06, "rev-vdW-DF2": 1.7, "RPBE": 2.29}, "agreement": "The slab's 3 methods with dispersion agree on the sign, and span 0.36 eV, or 20% of r²SCAN+rVV10's value. RPBE, without dispersion, has the same sign as r²SCAN+rVV10.", "zero_point_term_to_add_eV": {"r²SCAN+rVV10": -0.04}}, {"quantity": "reverse barrier, with further reactions", "definition": "The energy of saddle 1 less that of the path's end. It's the largest such rise on the way back from the path's end. It isn't that of the equation as written, since other bonds have changed too (in saddle 1, Ge47–H78 formed; in the path's end, Ge47–H78 formed, and Ge37–Ge47 parted).", "eV": {"r²SCAN+rVV10": 1.41, "HSE06-D3(BJ)": 1.7, "rev-vdW-DF2": 1.48, "RPBE": 2.01}, "agreement": "The slab's 3 methods with dispersion span 0.29 eV, or 21% of r²SCAN+rVV10's value.", "zero_point_term_to_add_eV": {"r²SCAN+rVV10": -0.06}}, {"quantity": "largest rise, with further reactions", "definition": "Each method's own largest rise from one state to a later one, between the reactants and the products, among the states that it calculated. In r²SCAN+rVV10 it's from the adsorbed complex to saddle 1. It isn't that of the equation as written, since other bonds have changed too (in saddle 1, Ge47–H78 formed).", "eV": {"r²SCAN+rVV10": 2.09, "HSE06-D3(BJ)": 2.27, "rev-vdW-DF2": 1.91, "RPBE": 2.29}, "agreement": "The slab's 3 methods with dispersion span 0.36 eV, or 17% of r²SCAN+rVV10's value.", "zero_point_term_to_add_eV": {"r²SCAN+rVV10": -0.1}}, {"quantity": "adsorption energy", "definition": "The energy of the adsorbed complex less that of the reactants apart. It's negative where the gas binds, before it reacts. Only places near the reacting sites were searched.", "eV": {"r²SCAN+rVV10": -0.3, "HSE06-D3(BJ)": -0.22, "rev-vdW-DF2": -0.21, "RPBE": 0.31}, "agreement": "The slab's 3 methods with dispersion agree on the sign, and span 0.09 eV, or 30% of r²SCAN+rVV10's value. RPBE, without dispersion, has the opposite sign to r²SCAN+rVV10.", "zero_point_term_to_add_eV": {"r²SCAN+rVV10": 0.06}}, {"quantity": "reaction energy, with further reactions", "definition": "The energy of the products apart less that of the reactants apart. It's negative where the step releases energy. The surface after was relaxed from this path's end, and may not be in its lowest form. It isn't that of the equation as written, since other bonds have changed too (in the surface after the step, Ge47–H78 formed, and Ge37–Ge47 parted).", "eV": {"r²SCAN+rVV10": 0.97, "HSE06-D3(BJ)": 0.88, "rev-vdW-DF2": 0.7, "RPBE": 0.04}, "agreement": "The slab's 3 methods with dispersion agree on the sign, and span 0.27 eV, or 28% of r²SCAN+rVV10's value. RPBE, without dispersion, has the same sign as r²SCAN+rVV10.", "zero_point_term_to_add_eV": {"r²SCAN+rVV10": 0.01}}, {"quantity": "reaction energy to the lowest product found", "definition": "The same equation's energy, to the lowest product of a separate search over sites and conformers, which a learned potential proposed and DFT relaxed. No path to that product was calculated. This case's series take this value. Its route or site: directly. In it Ge37 is bonded to H78, Ge52, Ge47 and Ge28; H78 is bonded to Ge37.", "eV": {"r²SCAN+rVV10": -0.18, "HSE06-D3(BJ)": -0.29, "rev-vdW-DF2": -0.19, "RPBE": -0.93}, "agreement": "The slab's 3 methods with dispersion agree on the sign, and span 0.11 eV, or 61% of r²SCAN+rVV10's value. RPBE, without dispersion, has the same sign as r²SCAN+rVV10."}, {"quantity": "reaction energy before anything leaves, with further reactions", "definition": "The energy of the path's end less that of the reactants apart. It isn't that of the equation as written, since other bonds have changed too (in the path's end, Ge47–H78 formed, and Ge37–Ge47 parted).", "eV": {"r²SCAN+rVV10": 0.37, "HSE06-D3(BJ)": 0.36, "rev-vdW-DF2": 0.22, "RPBE": 0.28}, "agreement": "The slab's 3 methods with dispersion agree on the sign, and span 0.15 eV, or 41% of r²SCAN+rVV10's value. RPBE, without dispersion, has the same sign as r²SCAN+rVV10.", "zero_point_term_to_add_eV": {"r²SCAN+rVV10": 0.02}}, {"quantity": "desorption energy of what leaves, with further reactions", "definition": "The energy of the products apart less that of the path's end. It includes the surface's relaxation afterwards, and no barrier to it was searched for. In r²SCAN+rVV10 its surface after the step lies 1.15 eV above the lowest product found, so a better way to the gas may need up to that much less. It isn't that of the equation as written, since other bonds have changed too (in the surface after the step, Ge47–H78 formed, and Ge37–Ge47 parted; in the path's end, Ge47–H78 formed, and Ge37–Ge47 parted).", "eV": {"r²SCAN+rVV10": 0.6, "HSE06-D3(BJ)": 0.53, "rev-vdW-DF2": 0.48, "RPBE": -0.23}, "agreement": "The slab's 3 methods with dispersion agree on the sign, and span 0.12 eV, or 20% of r²SCAN+rVV10's value. RPBE, without dispersion, has the opposite sign to r²SCAN+rVV10.", "zero_point_term_to_add_eV": {"r²SCAN+rVV10": -0.01}}], "notes": ["No rate is given, since the barrier or the vibrations that were calculated don't support one.", "HSE06-D3(BJ)'s values are less sure, since the program warned of the path's end and the surface after the step (dispersion reference change)."], "states": {"about": "All of these are r²SCAN+rVV10's, unless a key names another method. An atom's number is its place in the cell, and a bonded neighbour is any atom within about 1.3 times the sum of the covalent radii, which at a saddle can be a mere contact. Energies count from the surface before the step, with any arriving gas far away. An imaginary wavenumber is from DFT's curvature along a direction that the optimiser's model gave, so its size is a lower limit. Stiff vibrations are the harmonic ones above 1300 cm⁻¹, of the atoms around the reacting bonds alone. Bader's charges are left out where their basins were doubtful, and on a slab with covalent bonds between like atoms, where their signs can mislead. Löwdin's are on another scale, and are too positive by the electrons that their orbitals miss, as their mean shows. A slab's gap and edges are those of the whole thin slab at its k-points, surface states and underside included, so they aren't the material's own. Those points omit Γ, so they can overstate even the slab's gap, and serve only to compare states. Where a molecule has no bound empty level, its LUMO is a state of its box. The dipole is the whole cell's, and is positive where its positive end is on top.", "in_order": [{"state": "the surface before the step", "is": "a minimum", "lengths_Å": {"Ge46–Ge37": 2.46}, "bonded_neighbours_Å": {"Ge37": "Ge47 2.42, Ge52 2.43, Ge46 2.46, Ge28 2.54", "Ge46": "F64 1.70, F73 1.73, F75 1.74, Ge37 2.46"}, "loewdin_charges_e": {"Ge37": -0.01, "Ge46": 1.5, "mean of all atoms": 0.03}, "gap_eV": {"r²SCAN+rVV10": 1.49, "HSE06-D3(BJ)": 1.86}, "band_edges_from_the_vacuum_eV": {"r²SCAN+rVV10": {"highest_filled": -7.62, "lowest_empty": -6.13}, "HSE06-D3(BJ)": {"highest_filled": -7.94, "lowest_empty": -6.08}}, "dipole_e_Å": -2.01}, {"state": "the arriving gas", "is": "a molecule of HCl", "lengths_Å": {"Cl77–H78": 1.28}, "stiff_vibrations_per_cm": [2973], "bonded_neighbours_Å": {"Cl77": "H78 1.28", "H78": "Cl77 1.28"}, "loewdin_charges_e": {"Cl77": -0.19, "H78": 0.28, "mean of all atoms": 0.05}, "homo_lumo_gap_eV": {"r²SCAN+rVV10": 7.77, "HSE06-D3(BJ)": 8.29}}, {"state": "the adsorbed complex", "is": "a minimum off the path, the lowest that was found with the gas whole, which may lie at another site", "energy_eV": -0.3, "lengths_Å": {"Cl77–H78": 1.29, "H78–F64": 1.87, "Cl77–F71": 2.74}, "stiff_vibrations_per_cm": [2785], "bonded_neighbours_Å": {"F64": "Ge46 1.73", "F71": "Ge53 1.74", "Cl77": "H78 1.29", "H78": "Cl77 1.29"}, "loewdin_charges_e": {"F64": -0.45, "F71": -0.45, "Cl77": -0.15, "H78": 0.28, "mean of all atoms": 0.03}, "gap_eV": {"r²SCAN+rVV10": 1.48, "HSE06-D3(BJ)": 1.86}, "dipole_e_Å": -1.88}, {"state": "the path's start", "is": "a minimum", "energy_eV": -0.24, "lengths_Å": {"Ge46–Cl77": 3.56, "Ge37–H78": 3.85, "Cl77–H78": 1.29, "Ge46–Ge37": 2.45}, "other_bonds_since_the_reactants": "Ge46–F76 formed"}, {"state": "saddle 1", "is": "a saddle", "energy_eV": 1.78, "lengths_Å": {"Ge46–Cl77": 2.32, "Ge37–H78": 1.85, "Cl77–H78": 1.87, "Ge46–Ge37": 2.53}, "angles_deg": {"H78–Cl77–Ge46": 78, "Ge37–Ge46–Cl77": 82, "Cl77–H78–Ge37": 119, "Ge46–Ge37–H78": 73}, "imaginary_wavenumber_per_cm": 520, "bonded_neighbours_Å": {"Ge37": "H78 1.85, Ge52 2.46, Ge46 2.53, Ge28 2.61, Ge47 2.85", "Ge46": "F75 1.70, F64 1.74, F73 1.92, Cl77 2.32, Ge37 2.53", "Cl77": "Ge46 2.32", "H78": "Ge47 1.76, Ge37 1.85"}, "loewdin_charges_e": {"Ge37": 0.14, "Ge46": 1.41, "Cl77": -0.15, "H78": 0.07, "mean of all atoms": 0.03}, "gap_eV": {"r²SCAN+rVV10": 1.29, "HSE06-D3(BJ)": 1.7}, "dipole_e_Å": -1.98, "other_bonds_since_the_reactants": "Ge39–F73 and Ge47–H78 formed"}, {"state": "intermediate 1", "is": "a minimum", "energy_eV": 1.49, "lengths_Å": {"Ge46–Cl77": 2.2, "Ge37–H78": 1.66, "Cl77–H78": 2.75, "Ge46–Ge37": 2.54}, "other_bonds_since_the_reactants": "Ge39–F73 and Ge47–H78 formed, and Ge37–Ge47 parted"}, {"state": "saddle 2", "is": "a saddle", "energy_eV": 1.51, "lengths_Å": {"Ge46–Cl77": 2.17, "Ge37–H78": 1.68, "Cl77–H78": 2.69, "Ge46–Ge37": 2.7}, "angles_deg": {"H78–Cl77–Ge46": 79, "Ge37–Ge46–Cl77": 83, "Cl77–H78–Ge37": 94, "Ge46–Ge37–H78": 88}, "imaginary_wavenumber_per_cm": 30, "stiff_vibrations_per_cm": [1806], "bonded_neighbours_Å": {"Ge37": "H78 1.68, Ge52 2.42, Ge28 2.57, Ge46 2.70", "Ge46": "F75 1.71, F64 1.74, F73 1.86, F76 2.30, Cl77 2.17, Ge37 2.70", "Cl77": "Ge46 2.17", "H78": "Ge47 1.65, Ge37 1.68"}, "loewdin_charges_e": {"Ge37": 0.13, "Ge46": 1.5, "Cl77": -0.18, "H78": -0.07, "mean of all atoms": 0.03}, "gap_eV": {"r²SCAN+rVV10": 1.18, "HSE06-D3(BJ)": 1.58}, "dipole_e_Å": -2.0, "other_bonds_since_the_reactants": "Ge39–F73, Ge46–F76 and Ge47–H78 formed, and Ge37–Ge47 parted"}, {"state": "the path's end", "is": "a minimum", "energy_eV": 0.37, "lengths_Å": {"Ge46–Cl77": 2.07, "Ge37–H78": 1.72, "Cl77–H78": 4.52, "Ge46–Ge37": 4.29}, "stiff_vibrations_per_cm": [1753], "bonded_neighbours_Å": {"Ge37": "H78 1.72, Ge52 2.45, Ge28 2.50", "Ge46": "F75 1.69, F64 1.71, F73 1.71, Cl77 2.07", "Cl77": "Ge46 2.07", "H78": "Ge47 1.63, Ge37 1.72"}, "loewdin_charges_e": {"Ge37": 0.15, "Ge46": 1.75, "Cl77": -0.12, "H78": -0.06, "mean of all atoms": 0.03}, "gap_eV": {"r²SCAN+rVV10": 1.29, "HSE06-D3(BJ)": 1.68}, "dipole_e_Å": -1.53, "other_bonds_since_the_reactants": "Ge47–H78 formed, and Ge37–Ge47 parted"}, {"state": "the surface after the step", "is": "a minimum", "lengths_Å": {"Ge37–H78": 1.73}, "stiff_vibrations_per_cm": [1748], "bonded_neighbours_Å": {"Ge37": "H78 1.73, Ge52 2.45, Ge28 2.51", "H78": "Ge47 1.63, Ge37 1.73"}, "loewdin_charges_e": {"Ge37": 0.15, "H78": -0.06, "mean of all atoms": 0.03}, "gap_eV": {"r²SCAN+rVV10": 1.29, "HSE06-D3(BJ)": 1.68}, "band_edges_from_the_vacuum_eV": {"r²SCAN+rVV10": {"highest_filled": -7.31, "lowest_empty": -6.02}, "HSE06-D3(BJ)": {"highest_filled": -7.62, "lowest_empty": -5.94}}, "dipole_e_Å": -1.79, "other_bonds_since_the_reactants": "Ge47–H78 formed, and Ge37–Ge47 parted"}, {"state": "the leaving gas", "is": "a molecule of GeClF₃", "lengths_Å": {"Ge46–Cl77": 2.08}, "bonded_neighbours_Å": {"Ge46": "F75 1.69, F73 1.69, F64 1.69, Cl77 2.08", "Cl77": "Ge46 2.08"}, "loewdin_charges_e": {"Ge46": 1.79, "Cl77": -0.17, "mean of all atoms": 0.05}, "homo_lumo_gap_eV": {"r²SCAN+rVV10": 6.7, "HSE06-D3(BJ)": 7.78}}]}, "structures": {"about": "Positions in Å of the reacting groups and the atoms that hold them, with the vacuum along +z. The minima and saddles are r²SCAN+rVV10's. The slab is periodic in its plane, so two bonded atoms may be printed a cell apart.", "the path's start": "Ge28 2.03 8.03 11.82; Ge37 1.85 8.13 14.39; Ge39 4.09 4.60 13.90; Ge46 3.13 7.08 16.19; Ge47 2.07 10.52 14.85; Ge52 -0.27 7.00 14.85; F64 1.91 5.94 16.71; F73 4.45 5.94 16.16; F75 3.49 8.06 17.54; F76 4.67 8.37 15.12; Cl77 0.39 8.84 17.63; H78 1.19 9.84 17.78", "saddle 1": "Ge28 2.03 8.07 11.78; Ge37 2.00 7.92 14.39; Ge39 4.05 4.72 14.06; Ge46 3.10 7.06 16.51; Ge47 2.04 10.72 14.88; Ge52 -0.22 6.98 14.86; F64 2.02 5.73 16.84; F73 4.32 5.78 15.77; F75 4.27 7.28 17.72; F76 4.68 8.33 15.14; Cl77 1.76 8.67 17.49; H78 1.73 9.19 15.70", "saddle 2": "Ge28 2.02 8.02 11.79; Ge37 2.11 7.68 14.33; Ge39 4.10 4.70 14.02; Ge46 3.31 6.98 16.65; Ge47 2.09 10.92 14.90; Ge52 -0.18 7.09 14.87; F64 2.10 5.75 16.85; F73 4.40 5.72 15.82; F75 4.46 6.95 17.91; F76 4.72 8.27 15.37; Cl77 2.23 8.70 17.43; H78 2.26 9.28 14.80", "the path's end": "Ge28 1.97 8.08 11.73; Ge37 2.33 7.39 14.11; Ge39 4.20 4.49 13.92; Ge46 4.44 6.51 17.75; Ge47 2.19 10.55 14.90; Ge52 -0.01 7.11 14.76; F64 2.94 6.61 16.94; F73 5.50 5.83 16.59; F75 4.26 5.36 18.97; F76 4.70 8.23 15.22; Cl77 5.10 8.34 18.44; H78 2.46 8.94 14.83"}, "notes_on_the_results": {"doubts": ["By intermediate 1, Ge37–Ge47 parted too. The equation doesn't show that, and the energies include it.", "By the path's end, Ge47–H78 formed too. The equation doesn't show that, and the energies include it."]}, "run_times": ["r²SCAN+rVV10 relaxation, with the learned potential PET-MAD choosing the steps, 17 runs (72 to 78 atoms): 61 to 551 s each on 16 vCPUs (AMD EPYC, Intel Xeon).", "r²SCAN+rVV10 single point, with a search for lower electronic states, 22 runs (72 to 78 atoms): 117 to 505 s each on 16 vCPUs (AMD EPYC, AMD EPYC 9755, Intel Xeon, Intel Xeon 6975P-C).", "search for the lowest product with the learned potential PET-MAD and D3(BJ), 4 runs (74 to 78 atoms): 159 to 456 s each on 16 vCPUs (AMD EPYC, Intel Xeon).", "r²SCAN+rVV10 relaxation of a molecule in the DFT code, with the learned potential PET-MAD choosing the steps, 4 runs (2 to 5 atoms): 14 to 23 s each on 8 vCPUs (AMD EPYC).", "r²SCAN+rVV10 single point of a molecule in the DFT code, with a search for lower electronic states, 4 runs (2 to 5 atoms): 14 to 32 s each on 8 vCPUs (AMD EPYC, AMD EPYC 9755).", "relaxations with the learned potential PET-MAD and D3(BJ) (76 atoms): 165 s on 8 vCPUs (AMD EPYC).", "search for the step's paths with the learned potential PET-MAD and D3(BJ) (78 atoms): 2,165 s on 16 vCPUs (AMD EPYC).", "starts for a second search with the learned potential PET-MAD and D3(BJ) (78 atoms): 135 s on 8 vCPUs (Intel Xeon).", "searches for saddles and their ends with a learned potential, and not DFT (78 atoms): 196 s on one shared H100.", "r²SCAN+rVV10 search for saddles and their ends in the DFT code, with the learned potential PET-MAD choosing the steps (78 atoms): 2,761 s on 16 vCPUs (AMD EPYC).", "first guesses at the step's saddles with the learned potential PET-MAD and D3(BJ) (78 atoms): 209 s on 16 vCPUs (AMD EPYC).", "relaxations with a learned potential, and not DFT (73 atoms): 26 s on one shared H100.", "checks of the proposed structures with the learned potential PET-MAD and D3(BJ) (78 atoms): 31 s on 8 vCPUs (Intel Xeon).", "rev-vdW-DF2 single point, with a search for lower electronic states, 2 runs (73 to 76 atoms): 93 to 110 s each on 16 vCPUs (AMD EPYC).", "RPBE single point, with a search for lower electronic states, 2 runs (73 to 76 atoms): 109 to 116 s each on 16 vCPUs (Intel Xeon).", "HSE06-D3(BJ) single point, with a search for lower electronic states, 2 runs (73 to 76 atoms): 770 to 1,566 s each on 16 vCPUs (AMD EPYC, Intel Xeon).", "ωB97M-V single point, with a search for lower electronic states (73 atoms): 3,943 s on 16 vCPUs (AMD EPYC).", "rev-vdW-DF2 single point of a molecule in the DFT code, with a search for lower electronic states, 2 runs (2 to 5 atoms): 11 to 18 s each on 8 vCPUs (AMD EPYC).", "RPBE single point of a molecule in the DFT code, with a search for lower electronic states, 2 runs (2 to 5 atoms): 6 to 10 s each on 8 vCPUs (AMD EPYC).", "HSE06-D3(BJ) single point of a molecule in the DFT code, with a search for lower electronic states, 2 runs (2 to 5 atoms): 11 to 27 s each on 8 vCPUs (AMD EPYC).", "rev-vdW-DF2 single points on 5 structures in the DFT code, with a search for lower electronic states (78 atoms): 631 s on 16 vCPUs (AMD EPYC).", "RPBE single points on 5 structures in the DFT code, with a search for lower electronic states (78 atoms): 657 s on 16 vCPUs (AMD EPYC).", "HSE06-D3(BJ) single points on 5 structures in the DFT code, with a search for lower electronic states (78 atoms): 8,526 s on 16 vCPUs (Intel Xeon).", "r²SCAN+rVV10 force constants by finite differences in the DFT code, 6 runs (73 to 78 atoms): 1,064 to 2,214 s each on 16 vCPUs (AMD EPYC 9755, Intel Xeon 6975P-C).", "r²SCAN+rVV10 force constants by finite differences in the DFT code, 2 runs (2 to 5 atoms): 23 to 105 s each on 8 vCPUs (AMD EPYC)."]}